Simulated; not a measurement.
{"material": "amorphous Zr₇₇Si₂₃ oxide", "family": "amorphous high-κ oxides", "design": {"base": "Zr", "second": "Si", "second_percent": 23, "third": null, "third_percent": 0, "fourth": null, "fourth_percent": 0, "nitrogen": 0}, "nominal_atomic_percent": {"O": 66.67, "Si": 7.67, "Zr": 25.67}, "method": "The learned potential PET-MAD-S 1.6 cooled 6 melts of about 102 atoms (starting temperature 3300 to 4000 K) at 73 to 89 K/ps, with its pressure corrected to DFT's, to 45% of their starting temperature, and then to 300 K in a few ps. r²SCAN+rVV10 then relaxed each glass's atoms and volume at 0 K. Springs kept the hot anions from pairing. So fast a quench leaves more disorder than a real glass has, and the composition may really crystallise or unmix. VASP then calculated the cells in r²SCAN+rVV10 at one k-point, without spin. A cell counts as relaxed if no force is over 0.15 eV/Å. A learned potential proposes how the ions follow a strain or a field, and directions in which it slides are pinned. That can leave one cell's modulus a fifth too high. The moduli are Voigt's averages, an upper bound. Neighbours are counted within 1.32 times the cation's usual distance to its three nearest anions, and their means are over the cations. The mean bond length averages each kind of bond's median. The formation energy is from the elements' crystals and molecules, whose runs had their own cutoff and k-meshes, with no correction. The electrons' responses are plain r²SCAN's. The spectrum is of independent electrons on a finer mesh, with the empty bands raised by HSE06's shift. Tauc's line is fitted where α is 30,000 to 200,000 per cm, and no gap is given where it ends well below the cells' lowest transitions. The index is at 633 nm, from ε∞ in a finite field, with that spectrum's dispersion.", "check_against_measurements": {"summary": "Against measurements on dense films and bulk glasses of oxides and oxynitrides, this method's mean error, and its root-mean-square error in a change, were: density 1% low and 5% (45 cases); Young's modulus 18% low and 21% (29 cases); index 1% high and 3% (34 cases); dielectric constant κ 3% low and 37% (76 cases); Tauc gap 13% low and 23% (31 cases, and 1 with no value). Over amorphous materials of all sorts, they were 1% high and 2% for 50 bond lengths, and 1% high and 13% for 53 coordination numbers. No formation energy or thermal conductivity was compared.", "properties": {"density": {"bar": "met", "least_change_taken_as_resolved": "12%"}, "Young's modulus": {"bar": "missed, with an error in a change of 21% (23% among films), against a bar of 11% and 64% for predicting no change", "least_change_taken_as_resolved": "26%"}, "refractive index": {"bar": "missed, with an error in a change of 4.1% among films, against a bar of 3.5% and 19% for predicting no change", "least_change_taken_as_resolved": "7%"}, "dielectric constant κ": {"bar": "missed, with an error in a change of 37% (45% among films), against a bar of 15% and 90% for predicting no change", "least_change_taken_as_resolved": "57%"}, "Tauc gap": {"bar": "missed, with an error in a change of 23%, against a bar of 9% and 39% for predicting no change", "least_change_taken_as_resolved": "26%"}, "mean bond length": {"bar": "missed, with an error in a change of 2.7% among films, against a bar of 2% and 22% for predicting no change", "least_change_taken_as_resolved": "4%"}, "mean coordination number": {"bar": "missed, with an error in a change of 13% (15% among films), against a bar of 10% and 69% for predicting no change", "least_change_taken_as_resolved": "17%"}}}, "known_limit": "In the comparison with measurements, five of nine films with much La or Zr had a calculated κ of 1.6 to 1.8 times the measured one, though two of LaLuO₃ had a third too little. So a rise in κ that comes from adding either may not be real.", "density_g_per_cm3": {"mean": 4.712, "standard_error": 0.057, "cells": 6}, "youngs_modulus_gpa": {"mean": 123.035, "standard_error": 4.192, "cells": 6}, "refractive_index": {"mean": 2.03, "standard_error": 0.018, "cells": 4}, "static_dielectric_constant": {"mean": 17.885, "standard_error": 0.899, "cells": 4}, "tauc_gap_ev": {"mean": 5.26, "standard_error": 0.053, "cells": 4}, "mean_coordination": {"mean": 5.813, "standard_error": 0.046, "cells": 6}, "mean_bond_length_angstrom": {"mean": 2.049, "standard_error": 0.005, "cells": 6}, "formation_energy_ev_per_atom": {"mean": -3.479, "standard_error": 0.005, "cells": 6}, "reuss_lower_bound_on_youngs_modulus_gpa": 114.586, "neighbours": {"O": {"Si": {"number": 0.468, "median_distance_angstrom": 1.634}, "Zr": {"number": 2.438, "median_distance_angstrom": 2.129}}, "Si": {"O": {"number": 4.043, "median_distance_angstrom": 1.634}}, "Zr": {"O": {"number": 6.346, "median_distance_angstrom": 2.129}}}, "spectrum": {"note": "Near and below the gap it includes the defect states that so fast a quench leaves.", "photon_energy_ev": [4.3, 4.8, 5.3, 5.8, 6.3, 6.8, 7.3, 7.8, 8.3], "epsilon_2": [0.0, 0.001, 0.035, 0.473, 1.685, 3.372, 4.362, 4.739, 4.722]}, "notes_on_the_results": {"remarks": ["HSE06's highest filled and lowest empty levels at Γ, which may be a defect's, lie 4.89, 5.07, 5.26, 5.34 eV apart in the cells. It puts the six levels on each side of the gap 1.16 eV further apart, on average, than r²SCAN does.", "Tauc's line is fitted to the cells' mean r²SCAN spectrum of independent electrons, raised by that much, where α is 30,000 to 200,000 cm⁻¹. α first reaches 10,000 cm⁻¹ at 5.45 eV and 100,000 cm⁻¹ at 6.00 eV.", "The cells' own indices are 2.031, 2.040, 2.068, 1.980, and those cells' mean density is 4.712 g/cm³."]}, "run_times": ["melt and quench on the learned potential PET-MAD-S 1.6 (with VASP's single points, to correct its pressure), 6 runs (99 to 102 atoms): 4,389 to 7,127 s each on 4 vCPUs (AMD EPYC, Intel Xeon).", "r²SCAN+rVV10 relaxation in VASP, 6 runs (99 to 102 atoms): 283 to 788 s each on 16 vCPUs (AMD EPYC, Intel Xeon).", "r²SCAN response to a field in VASP, 4 runs (99 to 102 atoms): 1,019 to 4,152 s each on 16 vCPUs (AMD EPYC, Intel Xeon).", "r²SCAN+rVV10 force constants in VASP, 4 runs (99 to 102 atoms): 545 to 975 s each on 16 vCPUs (AMD EPYC).", "r²SCAN+rVV10 elastic constants in VASP, 6 runs (99 to 102 atoms): 671 to 5,325 s each on 16 vCPUs (AMD EPYC, Intel Xeon).", "HSE06 levels in VASP, 4 runs (99 to 102 atoms): 282 to 340 s each on 16 vCPUs (AMD EPYC).", "r²SCAN optical spectrum in VASP, 4 runs (99 to 102 atoms): 552 to 1,048 s each on 16 vCPUs (AMD EPYC, Intel Xeon)."]}